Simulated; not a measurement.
{"formula": "BaAg4Si2", "space_group": "Cmmm", "property": "relaxed structure and formation energy", "method": {"name": "r²SCAN", "program": "dft", "known_error": "On alloys and other crystals with few anions or none in our tests, it missed measured formation enthalpies by 0.05 eV per atom and volumes by 1.5% on average. Its competing phases and elements may have used any of our builds. Put on one zero, their energies agreed within 0.13 meV per atom in nine of ten, but about one magnetic run in fifty ended in another state."}, "notes": ["A learned potential took the relaxation's first steps, and DFT finished it. No distortion of lower symmetry was looked for, except any that an order of spins or orbitals brings, so the crystal may be unstable against one.", "The hull is built from a list of measured and predicted phases of these elements, in the same method. Most of those were relaxed by a learned potential and then loosely by DFT, which in a few left the potential's cell as it was.", "In our tests the cohesive energies of 22 transition metals missed by 0.4 eV per atom on average, and a compound carries its elements' errors in proportion.", "The states at the Fermi level are averaged over about 0.1 eV.", "A label such as Ag1 counts that element's sites, in the structure's order.", "The formation energy is relative to bcc Ba, fcc Ag and diamond Si.", "Our list of phases has no other structure of this formula, so none was compared."], "values": {"formation_energy_eV_per_atom": -0.164, "energy_above_hull_meV_per_atom": 58, "cohesive_energy_eV_per_atom": 3.43, "band_gap_eV": 0.0, "states_at_fermi_level_per_eV_per_atom": 0.4, "unenhanced_sommerfeld_coefficient_mJ_per_K2_per_mol_of_atoms": 0.95, "density_g_per_cm3": 7.23, "volume_Å3_per_atom": 20.51, "magnetic_order": "none", "dimensions_of_bonding": 3, "is_polar": false, "nearest_neighbours_Å": {"Si–Si": 2.44, "Ag–Si": 2.63, "Ba–Ag": 3.39}, "neighbours": {"Ba": "8 Ag (4 at 3.39 and 4 at 3.42 Å) and 8 Si at 3.47 Å", "Ag1": "2 Si at 2.63 Å (122° apart), 8 Ag (2 at 2.91, 2 at 2.92 and 4 at 3.25 Å) and 2 Ba at 3.39 Å", "Ag2": "3 Si (2 at 2.64 and 1 at 3.06 Å), 8 Ag (2 at 2.89, 2 at 2.91 and 4 at 3.25 Å) and 2 Ba at 3.42 Å", "Si": "1 Si at 2.44 Å, 5 Ag (2 at 2.63, 2 at 2.64 and 1 at 3.06 Å) and 4 Ba at 3.47 Å"}, "lowest_mixture_of_other_formulas": [{"formula": "Ag", "share_of_atoms": 0.5}, {"formula": "Ba2AgSi3", "space_group": "Fddd", "share_of_atoms": 0.429, "formation_energy_eV_per_atom": -0.518, "structure_is_from": "the Materials Project"}, {"formula": "Si", "share_of_atoms": 0.071}], "energy_above_that_mixture_meV_per_atom": 58}, "structure": {"cell": {"a": 4.581, "b": 13.627, "c": 4.599}, "sites": [["Ba", "2a", 0, 0, 0], ["Ag", "4i", 0, 0.3164, 0], ["Ag", "4j", 0, 0.1856, 0.5], ["Si", "4j", 0, 0.4103, 0.5]], "relaxed_in": "r²SCAN", "before_relaxation": {"source": "a calculated one from the Alexandria database", "space_group": "Cmmm", "cell": {"a": 4.592, "b": 13.835, "c": 4.625}, "sites": [["Ba", "2a", 0, 0, 0], ["Ag", "4i", 0, 0.3175, 0], ["Ag", "4j", 0, 0.1853, 0.5], ["Si", "4j", 0, 0.4111, 0.5]]}}, "notes_on_the_results": {"notes": ["The relaxed crystal is itself among the listed phases, one from Alexandria.", "No lower state came from starting with parallel or opposed spins."]}, "run_times": {"relaxation_and_ground_state": ["The learned potential PET-MAD, first guess at the structure, which DFT may not use (7 atoms): 12 s on 4 vCPUs (AMD EPYC).", "r²SCAN single point, 10 runs: from 8 s (7 atoms, 75 k-points, spin-polarised) to 41 s (14 atoms, 108 k-points, spin-polarised, light settings) on 4 vCPUs, summing to 2.2 min.", "r²SCAN single point (14 atoms, 144 k-points, spin-polarised, light settings): 3 s on one H100 GPU.", "r²SCAN single point, 2 runs (14 atoms, spin-polarised, light settings): 10 s (144 k-points) and 16 s (120 k-points) on 16 vCPUs.", "r²SCAN relaxation, 2 runs (7 atoms): 10 s (270 k-points, 5 steps) and 30 s (648 k-points, 4 steps) on 4 vCPUs (Intel Xeon 6975P-C).", "r²SCAN single point with band energies (7 atoms, 288 k-points, bands at 261 k-points): 48 s on 4 vCPUs (Intel Xeon Platinum 8175M).", "Together these used 23 vCPU-minutes and 3 s of an H100."]}}